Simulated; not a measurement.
{"material": "TiC on Ge(111)", "family": "metallic compounds on silicon and germanium", "design": {"semiconductor": "Ge", "face": "(111)", "contact": "TiC"}, "name": "TiC on Ge(111)", "semiconductor": "Ge", "semiconductor_face": "(111)", "contact": "TiC", "contact_structure": "rock salt", "contact_space_group": "Fm-3m", "spin": "none, so any magnetic order is left out", "terminating_element": null, "segregated_element": null, "method": "Periodic cells of alternating semiconductor and contact, each with two interfaces and its own orientation of the contact, which takes the strain. The learned potential PET-MAD chose each cell's endings and arrangement. Our DFT code then relaxed all but the semiconductor's middle in r²SCAN (PAW, 480 eV). A barrier joins r²SCAN's Fermi level to the bulk's HSE06 band edges through the electrostatic potential in that middle, with spin–orbit coupling in the valence edge. It and the interface energy are means of the cell's two interfaces. The interface energy is against the bulk semiconductor and the strained contact, whose strain energy is the learned potential's, at the chemical potentials given, which are in the middle of any range that is left free, and against the pure element for any added atoms. That with no reservoir has each cell at the potentials that favour it least, of those that the two crystals allow. A relaxation has settled once its forces are under 0.12 eV/Å and the next step promises under 0.03 eV, or once they are under 0.35 eV/Å and two steps have gained under 0.03 eV.", "check_against_measurements": {"summary": "This method failed its comparison with measurements on such contacts. Against published barriers of 12 compound contacts on Si and Ge, half of them sputtered nitrides and most with one reading, it was 0.30 eV off (root mean square). The difference between two contacts was 0.36 eV off, which is worse than the 0.26 eV of predicting none, and had the right sign in only 7 of 18 pairs that differ by 0.2 eV or more. Three of the nitrides, including the worst miss, had an amorphous layer at the interface, which the calculation lacks, but it fails without them too. SiGe and interface energies are unchecked. So these values are this method's, and aren't known to be a real contact's.", "properties": {}}, "known_limit": "In the comparison with measurements, six of the seven contacts on Ge whose electron barriers were calculated under 0.35 eV measure 0.49 to 0.60 eV. So a low calculated electron barrier on Ge, or a high one for holes, is probably not a real contact's.", "notes": ["every interface is clean and at 0 K; the search lets the outer 3 to 4 Å of each crystal mix, which for a reactive metal can take up most or all of the contact, as that may be only 11 Å thick", "the search is short and can miss the lowest arrangement, and the barriers have no image lowering or band bending", "the k-mesh is shifted to leave out the zone's centre, so states at a band's very edge aren't sampled; a negative barrier means that the Fermi level lies in the band, and its size is rough", "VASP supplied the band edges' small steps from the k-mesh to the true extrema, and the spin–orbit shift"], "caution": "Some of these results are doubtful; see the notes after them.", "electron_barrier_eV": 0.7, "hole_barrier_eV": -0.05, "hse06_band_gap_eV": 0.65, "interface_energy_J_per_m2": 0.55, "interface_energy_with_no_reservoir_J_per_m2": 1.62, "values_are": "means over the cells", "cells_without_a_result": 0, "barrier_standard_error_eV": 0.08, "barrier_standard_error_is": "from the 0.14 eV by which such a contact's cells usually scatter", "chemical_potentials_against_the_elements_eV": {"Ge": 0.0, "Ti": -1.04, "C": -1.04}, "cells": [{"contact_face": "(111)", "contact_strains_percent": [0.2, 0.2], "area_angstrom2": 97.6, "formula": "C60Ge107Ti73", "electron_barrier_eV": 0.61, "hole_barrier_eV": 0.04, "interface_energy_J_per_m2": 0.51, "rough_electron_barriers_at_the_semiconductors_upper_and_lower_faces_from_the_field_in_its_middle_eV": [0.81, 0.42], "depth_of_the_deepest_atom_whose_bonding_differs_from_the_bulks_angstrom": 4.1, "k_mesh": [4, 4, 1], "largest_force_eV_per_angstrom": 0.173, "relaxation_settled": true, "thickest_mixed_layer_angstrom": 0.8, "contact_atoms": 133, "contact_atoms_over_3.6_angstrom_from_the_semiconductors": 91, "structure_from_the_learned_potential": {"lattice_angstrom": [[-2.007, 10.427, 0.0], [-8.027, -6.951, 0.0], [1.798, 2.813, 38.727]], "species": ["Ti", "Ti", "Ti", "Ti", "Ti", "Ti", "Ti", "Ti", "Ti", "Ti", "Ti", "Ti", "C", "C", "C", "C", "C", "C", "C", "C", "C", "C", "C", "C", "Ti", "Ti", "Ti", "Ti", "Ti", "Ti", "Ti", "Ti", "Ti", "Ti", "Ti", "Ti", "Ge", "Ge", "Ge", "Ge", "Ge", "Ge", "Ge", "Ge", "Ge", "Ge", "Ge", "Ti", "Ge", "Ge", "Ge", "Ge", "Ge", "Ge", "Ge", "Ge", "Ge", "Ge", "Ge", "Ge", "Ge", "Ge", "Ge", "Ge", "Ge", "Ge", "Ge", "Ge", "Ge", "Ge", "Ge", "Ge", "Ge", "Ge", "Ge", "Ge", "Ge", "Ge", "Ge", "Ge", "Ge", "Ge", "Ge", "Ge", "Ge", "Ge", "Ge", "Ge", "Ge", "Ge", "Ge", "Ge", "Ge", "Ge", "Ge", "Ge", "Ge", "Ge", "Ge", "Ge", "Ge", "Ge", "Ge", "Ge", "Ge", "Ge", "Ge", "Ge", "Ge", "Ge", "Ge", "Ge", "Ge", "Ge", "Ge", "Ge", "Ge", "Ge", "Ge", "Ge", "Ge", "Ge", "Ge", "Ge", "Ge", "Ge", "Ge", "Ge", "Ge", "Ge", "Ge", "Ge", "Ge", "Ge", "Ge", "Ge", "Ge", "Ge", "Ge", "Ge", "Ge", "Ge", "Ge", "Ge", "Ti", "Ti", "Ti", "Ti", "Ti", "Ti", "Ti", "Ti", "Ti", "Ti", "Ti", "Ti", "C", "C", "C", "C", "C", "C", "C", "C", "C", "C", "C", "C", "Ti", "Ti", "Ti", "Ti", "Ti", "Ti", "Ti", "Ti", "Ti", "Ti", "Ti", "Ti", "C", "C", "C", "C", "C", "C", "C", "C", "C", "C", "C", "C", "Ti", "Ti", "Ti", "Ti", "Ti", "Ti", "Ti", "Ti", "Ti", "Ti", "Ti", "Ti", "C", "C", "C", "C", "C", "C", "C", "C", "C", "C", "C", "C", "Ti", "Ti", "Ti", "Ti", "Ti", "Ti", "Ti", "Ti", "Ti", "Ti", "Ti", "Ti", "C", "C", "C", "C", "C", "C", "C", "C", "C", "C", "C", "C"], "cartesian_positions_angstrom": [[-8.02, -5.014, -15.656], [-3.005, 9.455, -15.644], [-3.021, 1.362, -15.64], [-8.025, 3.09, -15.644], [-4.012, -1.535, -15.636], [-7.012, 5.991, -15.643], [-7.022, -2.115, -15.631], [-2.011, 4.254, -15.619], [-6.015, 0.776, -15.63], [-9.033, 0.186, -15.621], [-5.012, 3.674, -15.613], [-4.006, 6.563, -15.613], [-1.343, 0.773, -14.329], [-8.359, 4.821, -14.313], [-8.354, -3.286, -14.29], [-9.376, 1.928, -14.296], [-5.332, -2.671, -14.297], [-4.354, 0.204, -14.291], [-4.333, 8.31, -14.279], [-3.35, 3.101, -14.261], [-6.343, 2.51, -14.276], [-7.368, -0.401, -14.275], [-5.352, 5.416, -14.254], [-2.338, 5.963, -14.22], [-1.653, 2.485, -13.251], [-2.653, -0.361, -13.242], [-6.644, -3.862, -13.236], [-9.722, 3.68, -13.22], [-7.694, 1.358, -13.233], [-6.726, 4.25, -13.202], [-5.694, 7.17, -13.218], [-8.689, -1.588, -13.173], [-5.699, -0.936, -13.175], [-2.668, 7.731, -13.175], [-4.682, 1.923, -13.151], [-3.694, 4.825, -13.133], [-7.895, -4.847, -11.196], [-3.04, 9.332, -11.166], [-4.089, -0.472, -11.067], [-2.379, 3.704, -11.074], [-6.778, 6.005, -11.071], [-6.118, 1.065, -11.129], [-8.216, 3.051, -11.08], [-8.396, -0.098, -10.983], [-6.85, -2.338, -11.077], [-5.272, 3.65, -10.991], [-4.145, 6.771, -11.052], [-1.996, 1.104, -10.372], [-9.817, 3.417, -8.97], [-5.918, -3.454, -8.858], [-4.026, -0.066, -8.613], [-5.917, 3.5, -8.586], [-2.002, 3.54, -8.632], [-8.123, -0.037, -8.53], [-6.043, 1.146, -7.842], [-3.974, 6.917, -8.606], [-1.937, 1.134, -7.807], [-7.958, -2.373, -7.786], [-7.977, 4.675, -7.815], [-3.981, -2.366, -7.786], [-2.029, 8.17, -7.775], [-3.968, 4.641, -7.715], [-8.027, -2.317, -5.325], [-2.007, 8.11, -5.325], [-6.02, 1.158, -5.325], [-8.027, 4.634, -5.325], [-2.007, 1.158, -5.325], [-4.013, 4.634, -5.325], [-4.013, -2.317, -5.325], [-6.02, -1.158, -4.506], [-8.027, 2.317, -4.506], [-4.013, 2.317, -4.506], [-6.02, 5.793, -4.506], [-8.027, -4.634, -4.506], [-2.007, 5.793, -4.506], [-2.007, -1.158, -4.506], [-6.02, -1.158, -2.048], [-8.027, 2.317, -2.048], [-4.013, 2.317, -2.048], [-6.02, 5.793, -2.048], [-8.027, -4.634, -2.048], [-2.007, 5.793, -2.048], [-2.007, -1.158, -2.048], [-4.013, 0.0, -1.229], [-6.02, 3.476, -1.229], [-2.007, 3.476, -1.229], [-4.013, 6.951, -1.229], [-6.02, -3.476, -1.229], [-8.027, 0.0, -1.229], [-2.007, 10.427, -1.229], [-4.013, 0.0, 1.229], [-6.02, 3.476, 1.229], [-2.007, 3.476, 1.229], [-4.013, 6.951, 1.229], [-6.02, -3.476, 1.229], [-8.027, 0.0, 1.229], [0.0, 0.0, 1.229], [-2.007, 1.158, 2.048], [-4.013, 4.634, 2.048], [-8.027, -2.317, 2.048], [-2.007, 8.11, 2.048], [-4.013, -2.317, 2.048], [-6.02, 1.158, 2.048], [-8.027, 4.634, 2.048], [-2.007, 1.158, 4.506], [-4.013, 4.634, 4.506], [-8.027, -2.317, 4.506], [-2.007, 8.11, 4.506], [-4.013, -2.317, 4.506], [-6.02, 1.158, 4.506], [-8.027, 4.634, 4.506], [-8.027, -4.634, 5.325], [-2.007, 5.793, 5.325], [-6.02, -1.158, 5.325], [-8.027, 2.317, 5.325], [-2.007, -1.158, 5.325], [-4.013, 2.317, 5.325], [-6.02, 5.793, 5.325], [-1.961, 5.78, 7.733], [-8.036, 2.314, 7.736], [-6.01, -1.08, 7.751], [-2.074, -1.191, 7.792], [-7.992, -4.678, 7.844], [-4.003, 2.312, 7.861], [-8.035, 0.029, 8.57], [-2.041, 10.302, 8.625], [-6.044, 5.799, 7.918], [-3.938, 6.892, 8.61], [-1.923, 3.511, 8.638], [-6.051, -3.344, 8.65], [-6.08, 3.453, 8.747], [-4.066, -0.012, 8.856], [-7.958, 0.237, 11.007], [-2.25, 9.667, 11.034], [-3.382, -1.54, 11.06], [-1.454, 3.991, 11.032], [-3.524, 6.53, 11.028], [-6.107, -2.553, 11.039], [-7.123, 3.121, 11.056], [-4.217, 3.58, 11.086], [-7.253, -5.166, 11.101], [-5.163, 0.761, 11.086], [-2.163, 1.27, 11.1], [-6.187, 5.881, 11.123], [-8.553, 1.887, 13.136], [-1.56, 5.903, 13.102], [-6.525, -0.484, 13.154], [-3.572, 8.262, 13.154], [-7.57, -3.396, 13.178], [-4.54, -2.798, 13.228], [-7.55, 4.765, 13.221], [-5.532, 2.453, 13.222], [-4.58, 5.322, 13.227], [-2.566, 2.987, 13.243], [-3.546, 0.127, 13.234], [-0.536, 0.719, 13.254], [-1.875, 7.649, 14.198], [-7.908, -1.621, 14.213], [-6.897, 1.264, 14.247], [-8.888, 3.583, 14.297], [-2.869, 4.764, 14.273], [-4.876, 7.077, 14.296], [-4.891, -1.047, 14.297], [-5.898, -3.938, 14.306], [-5.89, 4.171, 14.325], [-1.875, -0.469, 14.305], [-0.872, 2.44, 14.318], [-3.891, 1.852, 14.328], [-8.236, 0.114, 15.583], [-3.204, 6.496, 15.609], [-2.205, 9.374, 15.623], [-7.232, 3.004, 15.635], [-6.233, -2.198, 15.625], [-1.206, 4.185, 15.619], [-5.233, 0.69, 15.638], [-3.211, -1.623, 15.64], [-6.224, 5.912, 15.655], [-7.224, -5.095, 15.65], [-4.217, 3.598, 15.655], [-2.211, 1.274, 15.662], [-5.556, 2.43, 16.851], [-4.557, -2.778, 16.849], [-7.56, 4.745, 16.852], [-8.566, 1.843, 16.833], [-1.539, 5.914, 16.828], [-6.57, -0.464, 16.834], [-7.564, -3.356, 16.844], [-0.535, 0.688, 16.851], [-3.543, 8.223, 16.841], [-4.546, 5.335, 16.848], [-2.542, 3.017, 16.851], [-3.552, 0.114, 16.853], [-8.901, 3.587, 18.116], [-7.899, -1.619, 18.105], [-0.873, 2.435, 18.118], [-1.874, -0.467, 18.119], [-4.883, 7.067, 18.115], [-1.874, 7.644, 18.106], [-2.878, 4.754, 18.112], [-3.885, 1.853, 18.122], [-4.889, -1.043, 18.114], [-5.891, -3.938, 18.118], [-5.891, 4.169, 18.121], [-6.897, 1.27, 18.11], [-7.229, 3.007, 19.367], [-6.226, -2.202, 19.364], [-7.228, -5.102, 19.366], [-2.211, 9.379, 19.367], [-3.214, 6.487, 19.366], [-8.233, 0.113, 19.363], [-1.209, 4.171, 19.364], [-2.211, 1.272, 19.368], [-3.214, -1.624, 19.366], [-6.225, 5.906, 19.367], [-4.218, 3.59, 19.368], [-5.223, 0.693, 19.366], [-0.54, 0.691, 20.616], [-1.544, 5.91, 20.613], [-2.547, 3.012, 20.611], [-3.55, 0.115, 20.614], [-4.551, -2.782, 20.607], [-3.547, 8.223, 20.617], [-4.552, 5.328, 20.616], [-5.558, 2.431, 20.616], [-6.562, -0.463, 20.611], [-7.565, -3.361, 20.608], [-7.563, 4.744, 20.613], [-8.567, 1.85, 20.617], [-8.903, 3.579, 21.89], [-7.903, -1.622, 21.882], [-0.876, 2.433, 21.88], [-1.871, -0.468, 21.889], [-4.885, 7.065, 21.886], [-1.878, 7.642, 21.896], [-2.887, 4.751, 21.888], [-3.885, 1.853, 21.885], [-4.885, -1.043, 21.881], [-5.89, -3.945, 21.878], [-5.895, 4.161, 21.887], [-6.899, 1.269, 21.89]]}, "structure_relaxed_in_r2scan": {"lattice_angstrom": [[-2.007, 10.427, 0.0], [-8.027, -6.951, 0.0], [1.787, 2.825, 38.625]], "species": ["Ti", "Ti", "Ti", "Ti", "Ti", "Ti", "Ti", "Ti", "Ti", "Ti", "Ti", "Ti", "C", "C", "C", "C", "C", "C", "C", "C", "C", "C", "C", "C", "Ti", "Ti", "Ti", "Ti", "Ti", "Ti", "Ti", "Ti", "Ti", "Ti", "Ti", "Ti", "Ge", "Ge", "Ge", "Ge", "Ge", "Ge", "Ge", "Ge", "Ge", "Ge", "Ge", "Ti", "Ge", "Ge", "Ge", "Ge", "Ge", "Ge", "Ge", "Ge", "Ge", "Ge", "Ge", "Ge", "Ge", "Ge", "Ge", "Ge", "Ge", "Ge", "Ge", "Ge", "Ge", "Ge", "Ge", "Ge", "Ge", "Ge", "Ge", "Ge", "Ge", "Ge", "Ge", "Ge", "Ge", "Ge", "Ge", "Ge", "Ge", "Ge", "Ge", "Ge", "Ge", "Ge", "Ge", "Ge", "Ge", "Ge", "Ge", "Ge", "Ge", "Ge", "Ge", "Ge", "Ge", "Ge", "Ge", "Ge", "Ge", "Ge", "Ge", "Ge", "Ge", "Ge", "Ge", "Ge", "Ge", "Ge", "Ge", "Ge", "Ge", "Ge", "Ge", "Ge", "Ge", "Ge", "Ge", "Ge", "Ge", "Ge", "Ge", "Ge", "Ge", "Ge", "Ge", "Ge", "Ge", "Ge", "Ge", "Ge", "Ge", "Ge", "Ge", "Ge", "Ge", "Ge", "Ge", "Ge", "Ti", "Ti", "Ti", "Ti", "Ti", "Ti", "Ti", "Ti", "Ti", "Ti", "Ti", "Ti", "C", "C", "C", "C", "C", "C", "C", "C", "C", "C", "C", "C", "Ti", "Ti", "Ti", "Ti", "Ti", "Ti", "Ti", "Ti", "Ti", "Ti", "Ti", "Ti", "C", "C", "C", "C", "C", "C", "C", "C", "C", "C", "C", "C", "Ti", "Ti", "Ti", "Ti", "Ti", "Ti", "Ti", "Ti", "Ti", "Ti", "Ti", "Ti", "C", "C", "C", "C", "C", "C", "C", "C", "C", "C", "C", "C", "Ti", "Ti", "Ti", "Ti", "Ti", "Ti", "Ti", "Ti", "Ti", "Ti", "Ti", "Ti", "C", "C", "C", "C", "C", "C", "C", "C", "C", "C", "C", "C"], "cartesian_positions_angstrom": [[-8.006, -5.024, -15.64], [-2.992, 9.447, -15.623], [-2.996, 1.352, -15.62], [-8.012, 3.084, -15.626], [-3.992, -1.543, -15.618], [-6.997, 5.981, -15.626], [-7.004, -2.124, -15.616], [-1.999, 4.248, -15.6], [-5.997, 0.769, -15.616], [-9.015, 0.175, -15.606], [-4.995, 3.66, -15.595], [-3.988, 6.557, -15.594], [-1.326, 0.77, -14.314], [-8.342, 4.813, -14.284], [-8.345, -3.291, -14.263], [-9.355, 1.92, -14.264], [-5.314, -2.687, -14.276], [-4.334, 0.197, -14.263], [-4.317, 8.3, -14.248], [-3.334, 3.093, -14.235], [-6.323, 2.505, -14.257], [-7.349, -0.406, -14.256], [-5.34, 5.409, -14.223], [-2.321, 5.957, -14.195], [-1.638, 2.477, -13.225], [-2.636, -0.364, -13.212], [-6.638, -3.868, -13.231], [-9.719, 3.678, -13.217], [-7.668, 1.348, -13.225], [-6.706, 4.236, -13.188], [-5.675, 7.16, -13.199], [-8.665, -1.586, -13.145], [-5.677, -0.956, -13.165], [-2.64, 7.72, -13.138], [-4.654, 1.909, -13.132], [-3.68, 4.817, -13.103], [-7.886, -4.848, -11.213], [-3.046, 9.346, -11.189], [-4.085, -0.459, -11.08], [-2.352, 3.727, -11.072], [-6.83, 6.061, -11.08], [-6.129, 1.034, -11.131], [-8.318, 2.976, -11.085], [-8.506, -0.034, -11.005], [-6.876, -2.341, -11.082], [-5.295, 3.681, -11.011], [-4.107, 6.712, -11.069], [-2.021, 1.117, -10.381], [-9.829, 3.386, -8.95], [-5.955, -3.437, -8.825], [-4.041, -0.062, -8.614], [-5.94, 3.503, -8.611], [-2.019, 3.532, -8.622], [-8.126, -0.032, -8.559], [-6.054, 1.147, -7.846], [-4.004, 6.919, -8.614], [-1.962, 1.122, -7.807], [-7.973, -2.369, -7.786], [-7.996, 4.688, -7.832], [-3.993, -2.356, -7.782], [-2.042, 8.144, -7.774], [-3.991, 4.641, -7.719], [-8.027, -2.317, -5.325], [-2.007, 8.11, -5.325], [-6.02, 1.158, -5.325], [-8.027, 4.634, -5.325], [-2.007, 1.158, -5.325], [-4.013, 4.634, -5.325], [-4.013, -2.317, -5.325], [-6.02, -1.158, -4.506], [-8.027, 2.317, -4.506], [-4.013, 2.317, -4.506], [-6.02, 5.793, -4.506], [-8.027, -4.634, -4.506], [-2.007, 5.793, -4.506], [-2.007, -1.158, -4.506], [-6.02, -1.158, -2.048], [-8.027, 2.317, -2.048], [-4.013, 2.317, -2.048], [-6.02, 5.793, -2.048], [-8.027, -4.634, -2.048], [-2.007, 5.793, -2.048], [-2.007, -1.158, -2.048], [-4.013, 0.0, -1.229], [-6.02, 3.476, -1.229], [-2.007, 3.476, -1.229], [-4.013, 6.951, -1.229], [-6.02, -3.476, -1.229], [-8.027, 0.0, -1.229], [-2.007, 10.427, -1.229], [-4.013, 0.0, 1.229], [-6.02, 3.476, 1.229], [-2.007, 3.476, 1.229], [-4.013, 6.951, 1.229], [-6.02, -3.476, 1.229], [-8.027, 0.0, 1.229], [0.0, 0.0, 1.229], [-2.007, 1.158, 2.048], [-4.013, 4.634, 2.048], [-8.027, -2.317, 2.048], [-2.007, 8.11, 2.048], [-4.013, -2.317, 2.048], [-6.02, 1.158, 2.048], [-8.027, 4.634, 2.048], [-2.007, 1.158, 4.506], [-4.013, 4.634, 4.506], [-8.027, -2.317, 4.506], [-2.007, 8.11, 4.506], [-4.013, -2.317, 4.506], [-6.02, 1.158, 4.506], [-8.027, 4.634, 4.506], [-8.027, -4.634, 5.325], [-2.007, 5.793, 5.325], [-6.02, -1.158, 5.325], [-8.027, 2.317, 5.325], [-2.007, -1.158, 5.325], [-4.013, 2.317, 5.325], [-6.02, 5.793, 5.325], [-1.977, 5.784, 7.745], [-8.058, 2.312, 7.743], [-6.025, -1.09, 7.756], [-2.08, -1.173, 7.804], [-7.994, -4.672, 7.837], [-4.016, 2.333, 7.86], [-8.043, 0.024, 8.591], [-2.045, 10.327, 8.648], [-6.046, 5.803, 7.888], [-3.958, 6.899, 8.63], [-1.932, 3.506, 8.648], [-6.038, -3.354, 8.643], [-6.1, 3.454, 8.706], [-4.075, 0.021, 8.816], [-8.03, 0.252, 11.054], [-2.236, 9.647, 11.064], [-3.42, -1.508, 11.092], [-1.363, 3.84, 11.064], [-3.533, 6.532, 11.06], [-6.012, -2.606, 11.054], [-6.971, 3.077, 11.079], [-4.101, 3.656, 11.103], [-7.289, -5.161, 11.134], [-5.138, 0.768, 11.11], [-2.212, 1.217, 11.111], [-6.193, 5.862, 11.181], [-8.552, 1.884, 13.154], [-1.556, 5.891, 13.117], [-6.525, -0.481, 13.17], [-3.574, 8.254, 13.176], [-7.559, -3.391, 13.207], [-4.539, -2.796, 13.267], [-7.549, 4.758, 13.241], [-5.514, 2.455, 13.247], [-4.569, 5.32, 13.259], [-2.548, 2.984, 13.274], [-3.545, 0.13, 13.276], [-0.536, 0.71, 13.279], [-1.872, 7.646, 14.205], [-7.902, -1.618, 14.222], [-6.89, 1.267, 14.251], [-8.887, 3.584, 14.301], [-2.866, 4.763, 14.286], [-4.873, 7.076, 14.309], [-4.895, -1.046, 14.308], [-5.896, -3.94, 14.321], [-5.889, 4.172, 14.338], [-1.875, -0.471, 14.314], [-0.866, 2.438, 14.329], [-3.886, 1.855, 14.342], [-8.231, 0.114, 15.604], [-3.201, 6.494, 15.634], [-2.202, 9.374, 15.645], [-7.225, 3.005, 15.653], [-6.228, -2.2, 15.648], [-1.203, 4.182, 15.643], [-5.231, 0.693, 15.66], [-3.209, -1.623, 15.664], [-6.223, 5.906, 15.678], [-7.22, -5.094, 15.669], [-4.212, 3.596, 15.676], [-2.205, 1.273, 15.684], [-5.555, 2.43, 16.837], [-4.554, -2.778, 16.835], [-7.558, 4.745, 16.839], [-8.565, 1.845, 16.815], [-1.536, 5.915, 16.813], [-6.567, -0.462, 16.817], [-7.562, -3.354, 16.83], [-0.533, 0.69, 16.837], [-3.539, 8.224, 16.825], [-4.543, 5.336, 16.834], [-2.538, 3.018, 16.84], [-3.549, 0.116, 16.84], [-8.897, 3.587, 18.103], [-7.895, -1.619, 18.095], [-0.869, 2.436, 18.106], [-1.87, -0.466, 18.108], [-4.879, 7.068, 18.105], [-1.87, 7.645, 18.096], [-2.873, 4.754, 18.102], [-3.882, 1.854, 18.108], [-4.886, -1.042, 18.104], [-5.887, -3.937, 18.108], [-5.887, 4.169, 18.11], [-6.894, 1.271, 18.099], [-7.225, 3.009, 19.333], [-6.222, -2.199, 19.328], [-7.224, -5.1, 19.334], [-2.206, 9.382, 19.334], [-3.21, 6.491, 19.332], [-8.23, 0.117, 19.328], [-1.204, 4.174, 19.33], [-2.206, 1.274, 19.335], [-3.21, -1.622, 19.331], [-6.22, 5.908, 19.332], [-4.214, 3.593, 19.335], [-5.219, 0.695, 19.333], [-0.536, 0.693, 20.561], [-1.539, 5.911, 20.562], [-2.542, 3.015, 20.558], [-3.544, 0.118, 20.559], [-4.547, -2.78, 20.557], [-3.541, 8.225, 20.564], [-4.548, 5.33, 20.562], [-5.554, 2.433, 20.562], [-6.559, -0.46, 20.559], [-7.56, -3.359, 20.556], [-7.559, 4.747, 20.561], [-8.563, 1.851, 20.562], [-8.897, 3.582, 21.841], [-7.896, -1.616, 21.828], [-0.87, 2.435, 21.828], [-1.866, -0.464, 21.836], [-4.879, 7.069, 21.834], [-1.872, 7.648, 21.848], [-2.881, 4.757, 21.835], [-3.878, 1.854, 21.833], [-4.88, -1.04, 21.827], [-5.882, -3.942, 21.823], [-5.889, 4.165, 21.835], [-6.893, 1.274, 21.837]]}}, {"contact_face": "(111)", "contact_strains_percent": [-0.9, -0.9], "area_angstrom2": 55.8, "formula": "C35Ge62Ti42", "electron_barrier_eV": 0.77, "hole_barrier_eV": -0.12, "interface_energy_J_per_m2": 0.58, "k_mesh": [4, 4, 1], "largest_force_eV_per_angstrom": 0.092, "relaxation_settled": true, "thickest_mixed_layer_angstrom": 0.0, "contact_atoms": 77, "contact_atoms_over_3.6_angstrom_from_the_semiconductors": 58, "structure_from_the_learned_potential": {"lattice_angstrom": [[8.027, 0.0, 0.0], [-4.013, 6.951, 0.0], [1.425, -1.809, 38.77]], "species": ["Ti", "Ti", "Ti", "Ti", "Ti", "Ti", "Ti", "C", "C", "C", "C", "C", "C", "C", "Ti", "Ti", "Ti", "Ti", "Ti", "Ti", "Ti", "Ge", "Ge", "Ge", "Ge", "Ge", "Ge", "Ge", "Ge", "Ge", "Ge", "Ge", "Ge", "Ge", "Ge", "Ge", "Ge", "Ge", "Ge", "Ge", "Ge", "Ge", "Ge", "Ge", "Ge", "Ge", "Ge", "Ge", "Ge", "Ge", "Ge", "Ge", "Ge", "Ge", "Ge", "Ge", "Ge", "Ge", "Ge", "Ge", "Ge", "Ge", "Ge", "Ge", "Ge", "Ge", "Ge", "Ge", "Ge", "Ge", "Ge", "Ge", "Ge", "Ge", "Ge", "Ge", "Ge", "Ge", "Ge", "Ge", "Ge", "Ge", "Ge", "Ti", "Ti", "Ti", "Ti", "Ti", "Ti", "Ti", "C", "C", "C", "C", "C", "C", "C", "Ti", "Ti", "Ti", "Ti", "Ti", "Ti", "Ti", "C", "C", "C", "C", "C", "C", "C", "Ti", "Ti", "Ti", "Ti", "Ti", "Ti", "Ti", "C", "C", "C", "C", "C", "C", "C", "Ti", "Ti", "Ti", "Ti", "Ti", "Ti", "Ti", "C", "C", "C", "C", "C", "C", "C"], "cartesian_positions_angstrom": [[6.027, 1.16, -15.652], [1.441, 5.127, -15.627], [4.314, 6.122, -15.622], [0.872, 2.156, -15.628], [3.729, 3.148, -15.627], [-1.427, 4.146, -15.622], [3.155, 0.162, -15.622], [2.596, 6.446, -14.3], [4.297, 1.486, -14.3], [-0.85, 2.494, -14.3], [4.887, 4.478, -14.261], [-0.29, 5.462, -14.262], [1.446, 0.486, -14.263], [2.015, 3.476, -14.266], [0.893, 6.792, -13.215], [5.447, 2.792, -13.215], [-0.296, 0.848, -13.216], [3.167, 4.797, -13.158], [0.297, 3.816, -13.159], [2.58, 1.82, -13.161], [-1.998, 5.796, -13.12], [6.026, 1.161, -11.092], [0.757, 2.223, -11.029], [3.714, 3.022, -11.028], [3.385, 0.153, -11.009], [4.21, 6.344, -11.007], [1.553, 5.184, -11.025], [-1.569, 3.956, -11.009], [2.019, 3.482, -8.939], [6.024, 1.161, -7.966], [-1.918, 3.573, -8.577], [-3.965, 6.836, -8.573], [-0.119, 6.976, -8.578], [0.091, 4.656, -7.762], [1.952, 1.226, -7.762], [3.998, 4.554, -7.76], [2.007, 1.158, -5.325], [0.0, 4.634, -5.325], [6.02, 1.158, -5.325], [4.013, 4.634, -5.325], [4.013, 2.317, -4.506], [2.007, 5.793, -4.506], [0.0, 2.317, -4.506], [-2.007, 5.793, -4.506], [4.013, 2.317, -2.048], [2.007, 5.793, -2.048], [0.0, 2.317, -2.048], [-2.007, 5.793, -2.048], [-2.007, 3.476, -1.229], [-4.013, 6.951, -1.229], [2.007, 3.476, -1.229], [0.0, 6.951, -1.229], [6.02, 3.476, 1.229], [4.013, 6.951, 1.229], [2.007, 3.476, 1.229], [0.0, 6.951, 1.229], [0.0, 4.634, 2.048], [2.007, 1.158, 2.048], [4.013, 4.634, 2.048], [6.02, 1.158, 2.048], [0.0, 4.634, 4.506], [2.007, 1.158, 4.506], [4.013, 4.634, 4.506], [6.02, 1.158, 4.506], [2.007, 5.793, 5.325], [4.013, 2.317, 5.325], [-2.007, 5.793, 5.325], [0.0, 2.317, 5.325], [4.067, 2.254, 7.764], [-1.992, 5.874, 7.764], [1.918, 5.77, 7.764], [2.121, 3.449, 8.578], [-2.054, 3.592, 8.581], [3.923, 6.859, 8.579], [-0.007, 2.318, 7.953], [4.002, -0.002, 8.936], [2.648, 3.328, 11.008], [-2.211, 4.114, 11.011], [3.563, 6.479, 11.01], [5.255, 1.268, 11.029], [2.296, 0.459, 11.03], [0.46, 5.251, 11.03], [-0.005, 2.326, 11.097], [4.008, 4.645, 13.12], [1.714, 6.624, 13.158], [-1.158, 5.644, 13.158], [3.442, 1.668, 13.16], [0.578, 0.697, 13.214], [1.117, 3.647, 13.211], [6.318, 2.64, 13.214], [4.009, 0.008, 14.266], [2.3, 4.972, 14.262], [-2.877, 5.957, 14.262], [4.577, 2.997, 14.263], [6.873, 0.99, 14.3], [-0.586, 3.988, 14.3], [1.726, 1.998, 14.3], [3.436, 6.293, 15.622], [0.568, 5.311, 15.627], [5.152, 1.331, 15.628], [2.867, 3.324, 15.622], [-2.304, 4.316, 15.623], [2.294, 0.34, 15.628], [-0.004, 2.327, 15.652], [1.717, 6.629, 16.85], [-1.149, 5.635, 16.85], [4.01, 4.643, 16.851], [3.436, 1.663, 16.85], [0.572, 0.668, 16.853], [1.145, 3.652, 16.853], [6.3, 2.656, 16.854], [4.584, 2.99, 18.128], [1.719, 1.998, 18.13], [6.877, 1.003, 18.13], [2.291, 4.976, 18.128], [-0.577, 3.984, 18.131], [4.011, 0.011, 18.129], [-2.869, 5.97, 18.128], [5.157, 1.333, 19.386], [2.292, 0.341, 19.386], [3.438, 6.298, 19.386], [2.865, 3.319, 19.387], [-0.002, 2.326, 19.387], [0.571, 5.306, 19.386], [-2.295, 4.312, 19.386], [4.013, 4.645, 20.641], [1.146, 3.653, 20.644], [6.305, 2.66, 20.644], [1.717, 6.632, 20.642], [-1.148, 5.64, 20.644], [3.439, 1.667, 20.643], [0.573, 0.676, 20.642], [4.586, 2.99, 21.922], [1.719, 1.996, 21.922], [6.878, 1.006, 21.918], [2.292, 4.973, 21.918], [-0.574, 3.982, 21.92], [4.013, 0.01, 21.922], [-2.864, 5.969, 21.918]]}, "structure_relaxed_in_r2scan": {"lattice_angstrom": [[8.027, 0.0, 0.0], [-4.013, 6.951, 0.0], [1.453, -1.862, 38.742]], "species": ["Ti", "Ti", "Ti", "Ti", "Ti", "Ti", "Ti", "C", "C", "C", "C", "C", "C", "C", "Ti", "Ti", "Ti", "Ti", "Ti", "Ti", "Ti", "Ge", "Ge", "Ge", "Ge", "Ge", "Ge", "Ge", "Ge", "Ge", "Ge", "Ge", "Ge", "Ge", "Ge", "Ge", "Ge", "Ge", "Ge", "Ge", "Ge", "Ge", "Ge", "Ge", "Ge", "Ge", "Ge", "Ge", "Ge", "Ge", "Ge", "Ge", "Ge", "Ge", "Ge", "Ge", "Ge", "Ge", "Ge", "Ge", "Ge", "Ge", "Ge", "Ge", "Ge", "Ge", "Ge", "Ge", "Ge", "Ge", "Ge", "Ge", "Ge", "Ge", "Ge", "Ge", "Ge", "Ge", "Ge", "Ge", "Ge", "Ge", "Ge", "Ti", "Ti", "Ti", "Ti", "Ti", "Ti", "Ti", "C", "C", "C", "C", "C", "C", "C", "Ti", "Ti", "Ti", "Ti", "Ti", "Ti", "Ti", "C", "C", "C", "C", "C", "C", "C", "Ti", "Ti", "Ti", "Ti", "Ti", "Ti", "Ti", "C", "C", "C", "C", "C", "C", "C", "Ti", "Ti", "Ti", "Ti", "Ti", "Ti", "Ti", "C", "C", "C", "C", "C", "C", "C"], "cartesian_positions_angstrom": [[6.014, 1.197, -15.691], [1.424, 5.166, -15.675], [4.294, 6.159, -15.654], [0.854, 2.186, -15.671], [3.71, 3.185, -15.673], [-1.444, 4.181, -15.666], [3.134, 0.197, -15.668], [2.58, 6.482, -14.319], [4.279, 1.523, -14.335], [-0.871, 2.529, -14.337], [4.862, 4.52, -14.302], [-0.305, 5.5, -14.305], [1.418, 0.524, -14.296], [2.003, 3.505, -14.303], [0.863, 6.828, -13.273], [5.433, 2.843, -13.278], [-0.31, 0.888, -13.244], [3.152, 4.826, -13.199], [0.286, 3.849, -13.226], [2.574, 1.838, -13.213], [-2.011, 5.824, -13.157], [5.958, 1.234, -11.182], [0.839, 2.333, -11.075], [3.731, 2.974, -11.068], [3.416, -0.011, -11.034], [4.256, 6.402, -11.07], [1.501, 5.164, -11.092], [-1.501, 4.004, -11.08], [1.982, 3.431, -8.814], [6.034, 1.146, -7.934], [-1.922, 3.542, -8.628], [-3.983, 6.817, -8.62], [-0.099, 6.96, -8.58], [0.059, 4.644, -7.752], [1.944, 1.17, -7.76], [3.992, 4.536, -7.781], [2.007, 1.158, -5.325], [0.0, 4.634, -5.325], [6.02, 1.158, -5.325], [4.013, 4.634, -5.325], [4.013, 2.317, -4.506], [2.007, 5.793, -4.506], [0.0, 2.317, -4.506], [-2.007, 5.793, -4.506], [4.013, 2.317, -2.048], [2.007, 5.793, -2.048], [0.0, 2.317, -2.048], [-2.007, 5.793, -2.048], [-2.007, 3.476, -1.229], [-4.013, 6.951, -1.229], [2.007, 3.476, -1.229], [0.0, 6.951, -1.229], [6.02, 3.476, 1.229], [4.013, 6.951, 1.229], [2.007, 3.476, 1.229], [0.0, 6.951, 1.229], [0.0, 4.634, 2.048], [2.007, 1.158, 2.048], [4.013, 4.634, 2.048], [6.02, 1.158, 2.048], [0.0, 4.634, 4.506], [2.007, 1.158, 4.506], [4.013, 4.634, 4.506], [6.02, 1.158, 4.506], [2.007, 5.793, 5.325], [4.013, 2.317, 5.325], [-2.007, 5.793, 5.325], [0.0, 2.317, 5.325], [4.071, 2.314, 7.76], [-1.992, 5.896, 7.78], [1.94, 5.791, 7.754], [2.101, 3.475, 8.583], [-2.04, 3.616, 8.621], [3.923, 6.894, 8.628], [-0.017, 2.337, 7.933], [4.027, 0.056, 8.81], [2.597, 3.498, 11.037], [-2.244, 4.046, 11.071], [3.495, 6.442, 11.08], [5.175, 1.158, 11.073], [2.299, 0.506, 11.065], [0.504, 5.28, 11.094], [0.056, 2.268, 11.184], [4.012, 4.624, 13.157], [1.715, 6.599, 13.228], [-1.15, 5.621, 13.2], [3.442, 1.658, 13.213], [0.582, 0.655, 13.275], [1.138, 3.622, 13.275], [6.324, 2.61, 13.246], [4.011, -0.007, 14.305], [2.307, 4.949, 14.306], [-2.862, 5.929, 14.301], [4.596, 2.973, 14.296], [6.886, 0.968, 14.337], [-0.579, 3.966, 14.32], [1.736, 1.974, 14.334], [3.446, 6.269, 15.667], [0.577, 5.284, 15.676], [5.161, 1.312, 15.672], [2.881, 3.301, 15.668], [-2.293, 4.291, 15.655], [2.304, 0.313, 15.673], [0.001, 2.301, 15.692], [1.725, 6.608, 16.856], [-1.139, 5.616, 16.856], [4.021, 4.622, 16.855], [3.447, 1.645, 16.858], [0.582, 0.649, 16.862], [1.153, 3.632, 16.862], [6.311, 2.636, 16.86], [4.594, 2.967, 18.135], [1.727, 1.976, 18.134], [6.885, 0.98, 18.138], [2.3, 4.954, 18.136], [-0.569, 3.962, 18.136], [4.02, -0.012, 18.136], [-2.861, 5.947, 18.133], [5.167, 1.315, 19.37], [2.3, 0.322, 19.372], [3.448, 6.281, 19.368], [2.874, 3.302, 19.37], [0.006, 2.308, 19.374], [0.58, 5.287, 19.372], [-2.286, 4.294, 19.371], [4.023, 4.626, 20.606], [1.154, 3.634, 20.607], [6.314, 2.641, 20.61], [1.727, 6.612, 20.608], [-1.14, 5.621, 20.608], [3.448, 1.649, 20.607], [0.582, 0.657, 20.605], [4.593, 2.972, 21.886], [1.729, 1.98, 21.886], [6.886, 0.988, 21.88], [2.3, 4.956, 21.881], [-0.567, 3.966, 21.888], [4.02, -0.008, 21.885], [-2.857, 5.953, 21.882]]}}, {"contact_face": "(111)", "contact_strains_percent": [-0.9, -0.9], "area_angstrom2": 55.8, "formula": "C35Ge62Ti42", "electron_barrier_eV": 0.72, "hole_barrier_eV": -0.07, "interface_energy_J_per_m2": 0.57, "k_mesh": [4, 4, 1], "largest_force_eV_per_angstrom": 0.061, "relaxation_settled": true, "thickest_mixed_layer_angstrom": 0.0, "contact_atoms": 77, "contact_atoms_over_3.6_angstrom_from_the_semiconductors": 52, "structure_from_the_learned_potential": {"lattice_angstrom": [[8.027, 0.0, 0.0], [-4.013, 6.951, 0.0], [-1.434, -2.822, 38.809]], "species": ["Ti", "Ti", "Ti", "Ti", "Ti", "Ti", "Ti", "C", "C", "C", "C", "C", "C", "C", "Ti", "Ti", "Ti", "Ti", "Ti", "Ti", "Ti", "Ge", "Ge", "Ge", "Ge", "Ge", "Ge", "Ge", "Ge", "Ge", "Ge", "Ge", "Ge", "Ge", "Ge", "Ge", "Ge", "Ge", "Ge", "Ge", "Ge", "Ge", "Ge", "Ge", "Ge", "Ge", "Ge", "Ge", "Ge", "Ge", "Ge", "Ge", "Ge", "Ge", "Ge", "Ge", "Ge", "Ge", "Ge", "Ge", "Ge", "Ge", "Ge", "Ge", "Ge", "Ge", "Ge", "Ge", "Ge", "Ge", "Ge", "Ge", "Ge", "Ge", "Ge", "Ge", "Ge", "Ge", "Ge", "Ge", "Ge", "Ge", "Ge", "Ti", "Ti", "Ti", "Ti", "Ti", "Ti", "Ti", "C", "C", "C", "C", "C", "C", "C", "Ti", "Ti", "Ti", "Ti", "Ti", "Ti", "Ti", "C", "C", "C", "C", "C", "C", "C", "Ti", "Ti", "Ti", "Ti", "Ti", "Ti", "Ti", "C", "C", "C", "C", "C", "C", "C", "Ti", "Ti", "Ti", "Ti", "Ti", "Ti", "Ti", "C", "C", "C", "C", "C", "C", "C"], "cartesian_positions_angstrom": [[2.866, 5.634, -15.658], [-2.292, 6.633, -15.657], [-0.579, 1.666, -15.658], [-0.002, 4.644, -15.667], [5.154, 3.644, -15.639], [4.581, 0.679, -15.638], [2.3, 2.658, -15.639], [4.585, 5.295, -14.311], [6.296, 0.344, -14.311], [1.153, 1.337, -14.312], [1.734, 4.312, -14.309], [-0.584, 6.312, -14.308], [-1.156, 3.305, -14.308], [4.011, 2.325, -14.238], [-0.002, 0.009, -13.236], [1.135, 5.951, -13.228], [-1.702, 4.974, -13.228], [0.563, 3.004, -13.229], [3.453, 4.009, -13.159], [5.748, 1.97, -13.159], [2.833, 1.003, -13.158], [0.003, 4.643, -11.105], [2.824, 5.774, -11.071], [-2.401, 6.526, -11.072], [-0.434, 1.629, -11.068], [5.492, 3.64, -11.011], [4.408, 0.393, -11.014], [2.141, 2.954, -11.012], [-4.002, 6.95, -8.929], [0.004, 4.637, -7.924], [4.085, 0.084, -8.575], [5.921, 3.492, -8.573], [2.05, 3.38, -8.572], [6.1, 1.17, -7.766], [1.988, 1.092, -7.763], [3.971, 4.691, -7.764], [2.007, 1.158, -5.325], [0.0, 4.634, -5.325], [6.02, 1.158, -5.325], [4.013, 4.634, -5.325], [4.013, 2.317, -4.506], [2.007, 5.793, -4.506], [0.0, 2.317, -4.506], [-2.007, 5.793, -4.506], [4.013, 2.317, -2.048], [2.007, 5.793, -2.048], [0.0, 2.317, -2.048], [-2.007, 5.793, -2.048], [-2.007, 3.476, -1.229], [-4.013, 6.951, -1.229], [2.007, 3.476, -1.229], [0.0, 6.951, -1.229], [6.02, 3.476, 1.229], [4.013, 6.951, 1.229], [2.007, 3.476, 1.229], [0.0, 6.951, 1.229], [0.0, 4.634, 2.048], [2.007, 1.158, 2.048], [4.013, 4.634, 2.048], [6.02, 1.158, 2.048], [0.0, 4.634, 4.506], [2.007, 1.158, 4.506], [4.013, 4.634, 4.506], [6.02, 1.158, 4.506], [2.007, 5.793, 5.325], [4.013, 2.317, 5.325], [-2.007, 5.793, 5.325], [0.0, 2.317, 5.325], [4.03, 2.382, 7.765], [-0.076, 2.306, 7.766], [-1.966, 5.739, 7.767], [1.936, 3.396, 8.576], [0.096, -0.013, 8.578], [3.971, 0.095, 8.581], [2.002, 5.794, 7.921], [6.008, 3.475, 8.921], [-3.456, 6.811, 11.012], [3.854, 0.566, 11.014], [1.603, 3.08, 11.011], [-0.816, 4.682, 11.063], [4.392, 3.915, 11.064], [6.46, 1.859, 11.064], [2.004, 5.801, 11.103], [3.183, 2.489, 13.153], [0.27, 1.523, 13.154], [-1.45, 6.435, 13.154], [3.706, 5.468, 13.221], [5.455, 0.487, 13.22], [0.867, 4.492, 13.222], [-2.008, 3.482, 13.228], [2.005, 1.163, 14.236], [2.586, 4.129, 14.303], [7.172, 0.183, 14.303], [0.27, 6.129, 14.303], [4.865, 2.151, 14.305], [-0.28, 3.146, 14.306], [-2.583, 5.144, 14.306], [1.436, 2.813, 15.634], [3.717, 0.833, 15.634], [-3.152, 6.798, 15.634], [2.005, 5.798, 15.66], [4.295, 3.809, 15.651], [6.595, 1.825, 15.651], [-0.864, 4.809, 15.651], [3.726, 5.468, 16.868], [-1.436, 6.46, 16.866], [0.288, 1.493, 16.866], [-2.008, 3.479, 16.872], [5.442, 0.499, 16.868], [3.151, 2.484, 16.866], [0.861, 4.47, 16.868], [2.005, 1.162, 18.143], [4.871, 2.154, 18.145], [2.578, 4.141, 18.146], [0.284, 6.128, 18.146], [-0.287, 3.149, 18.145], [-2.583, 5.136, 18.146], [7.166, 0.17, 18.146], [-3.156, 6.788, 19.403], [3.725, 0.828, 19.403], [1.432, 2.815, 19.403], [-0.862, 4.801, 19.404], [6.591, 1.822, 19.403], [4.298, 3.808, 19.403], [2.005, 5.795, 19.403], [3.152, 2.484, 20.659], [-2.009, 3.479, 20.659], [3.724, 5.466, 20.659], [5.444, 0.499, 20.659], [0.856, 4.471, 20.659], [-1.436, 6.457, 20.662], [0.285, 1.492, 20.658], [2.005, 1.157, 21.939], [4.87, 2.148, 21.938], [2.577, 4.138, 21.933], [0.282, 6.124, 21.939], [-0.291, 3.148, 21.938], [-2.582, 5.133, 21.939], [7.167, 0.166, 21.938]]}, "structure_relaxed_in_r2scan": {"lattice_angstrom": [[8.027, 0.0, 0.0], [-4.013, 6.951, 0.0], [-1.436, -2.83, 38.761]], "species": ["Ti", "Ti", "Ti", "Ti", "Ti", "Ti", "Ti", "C", "C", "C", "C", "C", "C", "C", "Ti", "Ti", "Ti", "Ti", "Ti", "Ti", "Ti", "Ge", "Ge", "Ge", "Ge", "Ge", "Ge", "Ge", "Ge", "Ge", "Ge", "Ge", "Ge", "Ge", "Ge", "Ge", "Ge", "Ge", "Ge", "Ge", "Ge", "Ge", "Ge", "Ge", "Ge", "Ge", "Ge", "Ge", "Ge", "Ge", "Ge", "Ge", "Ge", "Ge", "Ge", "Ge", "Ge", "Ge", "Ge", "Ge", "Ge", "Ge", "Ge", "Ge", "Ge", "Ge", "Ge", "Ge", "Ge", "Ge", "Ge", "Ge", "Ge", "Ge", "Ge", "Ge", "Ge", "Ge", "Ge", "Ge", "Ge", "Ge", "Ge", "Ti", "Ti", "Ti", "Ti", "Ti", "Ti", "Ti", "C", "C", "C", "C", "C", "C", "C", "Ti", "Ti", "Ti", "Ti", "Ti", "Ti", "Ti", "C", "C", "C", "C", "C", "C", "C", "Ti", "Ti", "Ti", "Ti", "Ti", "Ti", "Ti", "C", "C", "C", "C", "C", "C", "C", "Ti", "Ti", "Ti", "Ti", "Ti", "Ti", "Ti", "C", "C", "C", "C", "C", "C", "C"], "cartesian_positions_angstrom": [[2.867, 5.639, -15.683], [-2.293, 6.635, -15.682], [-0.584, 1.669, -15.685], [-0.005, 4.647, -15.692], [5.156, 3.649, -15.657], [4.581, 0.683, -15.663], [2.302, 2.662, -15.669], [4.589, 5.3, -14.328], [6.295, 0.351, -14.337], [1.156, 1.34, -14.33], [1.732, 4.319, -14.333], [-0.584, 6.316, -14.319], [-1.156, 3.32, -14.325], [4.012, 2.331, -14.257], [-0.012, 0.017, -13.29], [1.132, 5.962, -13.272], [-1.716, 4.98, -13.244], [0.575, 3.002, -13.274], [3.44, 4.014, -13.182], [5.746, 1.976, -13.18], [2.833, 1.014, -13.175], [-0.007, 4.62, -11.192], [2.805, 5.814, -11.1], [-2.487, 6.582, -11.117], [-0.399, 1.646, -11.11], [5.4, 3.585, -11.053], [4.468, 0.402, -11.063], [2.143, 3.047, -11.035], [-3.976, 6.909, -8.84], [-0.004, 4.62, -7.884], [4.089, 0.048, -8.614], [5.932, 3.476, -8.602], [2.027, 3.379, -8.576], [6.101, 1.151, -7.78], [2.01, 1.087, -7.766], [3.973, 4.652, -7.762], [2.007, 1.158, -5.325], [0.0, 4.634, -5.325], [6.02, 1.158, -5.325], [4.013, 4.634, -5.325], [4.013, 2.317, -4.506], [2.007, 5.793, -4.506], [0.0, 2.317, -4.506], [-2.007, 5.793, -4.506], [4.013, 2.317, -2.048], [2.007, 5.793, -2.048], [0.0, 2.317, -2.048], [-2.007, 5.793, -2.048], [-2.007, 3.476, -1.229], [-4.013, 6.951, -1.229], [2.007, 3.476, -1.229], [0.0, 6.951, -1.229], [6.02, 3.476, 1.229], [4.013, 6.951, 1.229], [2.007, 3.476, 1.229], [0.0, 6.951, 1.229], [0.0, 4.634, 2.048], [2.007, 1.158, 2.048], [4.013, 4.634, 2.048], [6.02, 1.158, 2.048], [0.0, 4.634, 4.506], [2.007, 1.158, 4.506], [4.013, 4.634, 4.506], [6.02, 1.158, 4.506], [2.007, 5.793, 5.325], [4.013, 2.317, 5.325], [-2.007, 5.793, 5.325], [0.0, 2.317, 5.325], [4.009, 2.387, 7.769], [-0.079, 2.323, 7.778], [-1.966, 5.765, 7.766], [1.931, 3.431, 8.613], [0.089, -0.002, 8.598], [3.991, 0.094, 8.576], [2.01, 5.807, 7.88], [5.985, 3.505, 8.848], [-3.433, 6.857, 11.056], [3.892, 0.416, 11.037], [1.558, 3.108, 11.066], [-0.81, 4.62, 11.109], [4.485, 3.859, 11.125], [6.414, 1.858, 11.117], [2.016, 5.814, 11.211], [3.184, 2.478, 13.185], [0.271, 1.517, 13.186], [-1.438, 6.428, 13.189], [3.72, 5.462, 13.256], [5.442, 0.49, 13.282], [0.87, 4.482, 13.281], [-1.999, 3.475, 13.299], [2.004, 1.16, 14.263], [2.587, 4.127, 14.329], [7.172, 0.173, 14.333], [0.27, 6.125, 14.34], [4.86, 2.152, 14.338], [-0.28, 3.141, 14.345], [-2.585, 5.144, 14.336], [1.436, 2.809, 15.671], [3.714, 0.831, 15.676], [-3.152, 6.794, 15.665], [2.008, 5.796, 15.7], [4.296, 3.808, 15.691], [6.6, 1.822, 15.693], [-0.864, 4.804, 15.692], [3.725, 5.465, 16.872], [-1.439, 6.459, 16.866], [0.286, 1.492, 16.868], [-2.009, 3.477, 16.878], [5.44, 0.496, 16.872], [3.15, 2.48, 16.867], [0.86, 4.467, 16.874], [2.003, 1.16, 18.146], [4.871, 2.152, 18.148], [2.577, 4.139, 18.148], [0.284, 6.125, 18.149], [-0.287, 3.146, 18.147], [-2.584, 5.133, 18.147], [7.166, 0.168, 18.149], [-3.156, 6.787, 19.383], [3.723, 0.827, 19.385], [1.431, 2.813, 19.383], [-0.864, 4.801, 19.385], [6.59, 1.82, 19.384], [4.297, 3.807, 19.384], [2.003, 5.793, 19.383], [3.151, 2.481, 20.621], [-2.01, 3.474, 20.619], [3.723, 5.461, 20.62], [5.441, 0.495, 20.618], [0.854, 4.468, 20.62], [-1.436, 6.454, 20.622], [0.283, 1.488, 20.619], [2.006, 1.154, 21.901], [4.869, 2.149, 21.896], [2.576, 4.136, 21.889], [0.281, 6.121, 21.899], [-0.293, 3.146, 21.894], [-2.583, 5.133, 21.901], [7.166, 0.166, 21.896]]}}], "notes_on_the_results": {"notes": ["at hole barriers under 0.02 eV the Fermi level is inside r²SCAN's own valence band, whose holes may hold the barrier up", "the search could add or remove atoms at the chemical potentials given, as if from a reservoir, and the interface energy includes what that gained; had the two crystals been their only source, with pure elements left over, the same cells would give 1.62 J/m², or less if those elements reacted in turn"]}, "run_times": ["structure search with the learned potential PET-MAD, 3 runs (139 to 240 atoms): 519 to 1,217 s each on 16 vCPUs (AMD EPYC).", "r²SCAN relaxation in our DFT code (240 atoms): 376 s on 60 vCPUs (AMD EPYC).", "r²SCAN single point in our DFT code (240 atoms): 725 s on 60 vCPUs (AMD EPYC).", "r²SCAN relaxation in our DFT code, 2 runs (139 atoms): 143 to 230 s each on 16 vCPUs (AMD EPYC).", "r²SCAN single point in our DFT code, 2 runs (139 atoms): 180 to 192 s each on 16 vCPUs (AMD EPYC)."]}